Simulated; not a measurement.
{"formula": "Sc", "space_group": "P6_3/mmc", "property": "the elastic constants, and the bulk, shear and Young's moduli", "method": {"name": "small strains, starting from the crystal as relaxed in rev-vdW-DF2", "program": "VASP 6.6.1", "run_in": "rev-vdW-DF2", "as_run": ["VASP strained the relaxed crystal, in rev-vdW-DF2."], "in_general": "The cell is strained slightly along each independent direction, its atoms are relaxed, and the elastic constants are read from the stresses, in the ground state's own method and magnetic order. The moduli are Hill's means for a dense polycrystal at 0 K. They say how a perfect crystal gives at first, and nothing of when it yields or breaks. Our DFT code, VASP or ABINIT gives the forces and stresses, and our own scripts fit the constants to them. Outside our DFT code they also relax the atoms, and they correct VASP's stress for its cutoff."}, "notes": ["VASP strained the relaxed crystal, in rev-vdW-DF2."], "values": {"bulk_modulus_in_GPa": 57, "shear_modulus_in_GPa": 34, "Young's_modulus_in_GPa": 84}, "structure": {"cell": {"a": 3.29, "c": 5.097}, "sites": [["Sc", "2c", "1/3", "2/3", 0.25]], "relaxed_in": "rev-vdW-DF2", "starting_structure": "a measured one from the Crystallography Open Database"}, "notes_on_the_results": {"notes": ["Elastic constants in GPa (atoms relaxed under strains of about 2%, x along a and y in the plane of a and b): C₁₁ = 105, C₁₂ = 38.6, C₁₃ = 29.7, C₃₃ = 105, C₄₄ = 31.5.", "A polycrystal, by Hill's mean: bulk modulus 56.7 GPa, shear modulus 33.6 GPa, Young's modulus 84.1 GPa, Poisson's ratio 0.25."]}, "run_times": {"this_calculation": ["The learned potential PET-OMat, finite-difference Hessian to precondition DFT's relaxation, 4 runs (2 atoms): 1 to 9 s each on 4 vCPUs (AMD EPYC), summing to 20 s.", "VASP, rev-vdW-DF2 relaxation in a fixed cell for the elastic constants, 4 runs (2 atoms, 10,000 k-points): from 52 s (1 step) to 44 min (3 steps) on 16 vCPUs (AMD EPYC), summing to 60 min.", "Together these used 16 vCPU-hours."]}}